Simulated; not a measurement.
{"formula": "Li2O", "space_group": "Fm-3m", "property": "surface energy and band edges", "of": {"face": "(3 3 1)", "termination": "Li, with O at 0.26 Å beneath it as cut"}, "method": {"name": "r²SCAN on a slab, with HSE06 for the band edges that are marked so", "program": "dft", "known_error": "In our tests on ten faces, ionisation energies were on average 0.4 eV off in HSE06 and 0.8 in r²SCAN, and up to 1.1 and 1.7 too low (MgO), and seven faces' affinities 0.3 and 0.4 eV off on average, and up to 0.9 and 1.2; the surface energy is untested."}, "notes": ["The band edges are the crystal's own, and leave out the face's states in the gap.", "The cut breaks 26.3 Li–O (1.98 Å) bonds per nm², for the two new faces together.", "The slab is bare and stoichiometric. A learned potential (PET-OMat) chose its cut and starting positions, from which r²SCAN relaxed it, with its middle held. A reconstruction may have been missed.", "The remaining notes are on the crystal's structure and ground state.", "The gap in r²SCAN is typically 20 to 30% too narrow, by our tests."], "values": {"surface_energy_J_per_m2": 0.94, "ionisation_energy_eV": 4.87, "electron_affinity_eV": -0.89, "ionisation_energy_hse06_eV": 5.55, "electron_affinity_hse06_eV": -1.11, "gap_at_face_eV": 3.82, "empty_surface_states_below_conduction_bottom_eV": 1.95, "tensile_surface_stress_averaged_over_directions_N_per_m": 0.8, "outer_atoms_move_out_from_slab_middle_A": {"Li": -0.02}}, "structure": {"cell": {"a": 4.573}, "sites": [["Li", "8c", 0.25, 0.25, 0.25], ["O", "4a", 0, 0, 0]], "relaxed_in": "r²SCAN", "starting_structure": "a measured one from the Crystallography Open Database", "slab": {"atoms": 45, "thickness_A": 15.7, "surface_cell": {"a": 3.23, "b": 7.23, "gamma": 77.1}}}, "ground_state": {"method": "r²SCAN", "program": "dft", "energy_above_hull_meV_per_atom": 0, "magnetic_order": "none"}, "run_times": {"this_property": ["The learned potential PET-OMat, first guess at the structure, which DFT may not use (3 atoms): 10 s on 4 vCPUs (AMD EPYC).", "The learned potential PET-OMat, screening and relaxations of candidate slabs, 3 runs (at most 128 atoms): from 28 s to 54 s (both of those: 1 face) on 16 vCPUs, summing to 2.2 min.", "r²SCAN relaxation in a fixed cell, 2 runs (25 k-points, cell with vacuum): 5 s (24 atoms, 2 steps) and 7 s (18 atoms, 4 steps) on 4 vCPUs (AMD EPYC).", "r²SCAN relaxation in a fixed cell, 6 runs (cell with vacuum): from 14 s (30 atoms, 20 k-points, 3 steps) to 51 s (84 atoms, 10 k-points, 3 steps) on 16 vCPUs (AMD EPYC), summing to 2.8 min.", "r²SCAN single point, 12 runs: from 1 s (3 atoms, 490 k-points) to 40 s (60 atoms, 8 k-points, cell with vacuum) on 4 vCPUs, summing to 1.7 min.", "r²SCAN single point, 4 runs (21 k-points, cell with vacuum): from 6 s (30 atoms) to 27 s (84 atoms) on 16 vCPUs (AMD EPYC), summing to 68 s.", "r²SCAN single point with band energies, 3 runs: from 1 s (3 atoms, 6×6×6 k-mesh, bands at 1 k-point) to 6 s (24 atoms, 49 k-points, bands at 19 k-points, cell with vacuum) on 4 vCPUs (AMD EPYC), summing to 8 s.", "r²SCAN single point with band energies, 3 runs (cell with vacuum): from 23 s (45 atoms, 21 k-points, bands at 31 k-points) to 43 s (84 atoms, 21 k-points, bands at 23 k-points) on 16 vCPUs, summing to 96 s.", "HSE06 single point with band energies (3 atoms, 6×6×6 k-mesh, bands at 1 k-point): 9 s on 16 vCPUs (Intel Xeon).", "HSE06 single point, 4 runs (cell with vacuum): from 9 s (18 atoms, 16 k-points) to 2.4 min (60 atoms, 8 k-points) on 16 vCPUs, summing to 5.1 min.", "Together these used 3.6 vCPU-hours.", "These runs were for 4 cuts of its faces together."]}}